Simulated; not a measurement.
{"series": "Core levels after adsorption of TiCl4 on monoclinic ZrO₂(-111)", "what_changes": "how the surface is ended", "about": "These values are gathered from the members' own records, and the series may have further members that aren't given here. A pair of members is compared in the methods that have both. The methods disagree on it if two put it in opposite orders, each by more than any stated margin, and it's otherwise too close to tell if one is within that margin. Signs are counted likewise. A percentage is null where the mean size is within the margin. Agreement between methods doesn't show that they're right.", "quantities": [{"quantity": "Ti 2p3/2 binding energy from the clean face's vacuum level, in eV", "methods_and_checks": ["Plane-wave PAW DFT in VASP 6.6.1, as the difference of total energies with and without a core hole, corrected on a surface for the hole's periodic images. Each functional takes the same structure, which r²SCAN+rVV10 in our DFT code relaxed, mostly from a learned potential's proposal. Each element's binding energies are tied to one measured line, so the functionals' agreement on their size shows little, and it's their changes between members that test them. The runs have a frozen core, and on our test molecules r²SCAN's 2p shifts of Al, Si, P and S were on average 6 to 7% larger than all-electron PySCF's, by up to 0.6 eV, and some metals' were off by as large a share or more. A small shift whose initial- and final-state parts nearly cancel can be off by a larger one. A member with unlike atoms of an element gives the sort that its note names. Unless the quantity names an element, that atom can be of another element from one member to the next, as the one that binds comes first. Outside metals each face has its own zero, its vacuum level, so a change of binding energy between faces includes that of their potentials, and spectra wouldn't show it as it stands. Members can differ in their site and coverage, and their own records have the known errors."], "members": [{"member": "bare monoclinic ZrO₂(-111)", "note": "2p3/2 of Ti in TiCl4, bonded to 4 Cl, and to O of the surface; its own record has a doubt; its sort is unchecked against measurements. Its energy was slow to settle, probably as electrons drifted into a level that the hole pulls down, so every functional's value may include some or all of that transfer.", "r²SCAN": 463.2, "HSE06": 463.4, "PBEsol": 462.8}, {"member": "hydroxylated monoclinic ZrO₂(-111), with 4.5 bridging OH per nm²", "note": "2p3/2 of Ti in TiCl4, bonded to 4 Cl, and to 2 O of the surface; its own record has a doubt; its sort is unchecked against measurements. Its energy was slow to settle, probably as electrons drifted into a level that the hole pulls down, so every functional's value may include some or all of that transfer.", "r²SCAN": 462.75, "HSE06": 462.96, "PBEsol": 462.33}], "agreement": {"margin": 0.1, "all methods": {"on_each_member's_sign": {"agree": 2, "disagree": 0}, "on_each_pair's_order": {"agree": 1, "disagree": 0}}, "HSE06 against r²SCAN": {"on_each_member's_sign": {"agree": 2, "disagree": 0}, "on_each_pair's_order": {"agree": 1, "disagree": 0}, "mean_difference": 0.205, "mean_absolute_difference_as_percent_of_the_mean_size": 0.0, "mean_absolute_difference_in_changes_between_members_as_percent_of_their_mean_size": 2.2}, "PBEsol against r²SCAN": {"on_each_member's_sign": {"agree": 2, "disagree": 0}, "on_each_pair's_order": {"agree": 1, "disagree": 0}, "mean_difference": -0.41, "mean_absolute_difference_as_percent_of_the_mean_size": 0.1, "mean_absolute_difference_in_changes_between_members_as_percent_of_their_mean_size": 4.4}}}, {"quantity": "shift from free TiCl4's Ti bonded to 4 Cl, in eV", "methods_and_checks": ["Plane-wave PAW DFT in VASP 6.6.1, as the difference of total energies with and without a core hole, corrected on a surface for the hole's periodic images. Each functional takes the same structure, which r²SCAN+rVV10 in our DFT code relaxed, mostly from a learned potential's proposal. Each element's binding energies are tied to one measured line, so the functionals' agreement on their size shows little, and it's their changes between members that test them. The runs have a frozen core, and on our test molecules r²SCAN's 2p shifts of Al, Si, P and S were on average 6 to 7% larger than all-electron PySCF's, by up to 0.6 eV, and some metals' were off by as large a share or more. A small shift whose initial- and final-state parts nearly cancel can be off by a larger one. A member with unlike atoms of an element gives the sort that its note names. Unless the quantity names an element, that atom can be of another element from one member to the next, as the one that binds comes first. Outside metals each face has its own zero, its vacuum level, so a change of binding energy between faces includes that of their potentials, and spectra wouldn't show it as it stands. Members can differ in their site and coverage, and their own records have the known errors."], "members": [{"member": "bare monoclinic ZrO₂(-111)", "note": "2p3/2 of Ti in TiCl4, bonded to 4 Cl, and to O of the surface; counted from free TiCl4's Ti bonded to 4 Cl; its own record has a doubt; its sort is unchecked against measurements. Its energy was slow to settle, probably as electrons drifted into a level that the hole pulls down, so every functional's value may include some or all of that transfer.", "r²SCAN": -1.76, "HSE06": -1.56, "PBEsol": -1.75}, {"member": "hydroxylated monoclinic ZrO₂(-111), with 4.5 bridging OH per nm²", "note": "2p3/2 of Ti in TiCl4, bonded to 4 Cl, and to 2 O of the surface; counted from free TiCl4's Ti bonded to 4 Cl; its own record has a doubt; its sort is unchecked against measurements. Its energy was slow to settle, probably as electrons drifted into a level that the hole pulls down, so every functional's value may include some or all of that transfer.", "r²SCAN": -2.21, "HSE06": -2.0, "PBEsol": -2.22}], "agreement": {"margin": 0.1, "all methods": {"on_each_member's_sign": {"agree": 2, "disagree": 0}, "on_each_pair's_order": {"agree": 1, "disagree": 0}}, "HSE06 against r²SCAN": {"on_each_member's_sign": {"agree": 2, "disagree": 0}, "on_each_pair's_order": {"agree": 1, "disagree": 0}, "mean_difference": 0.205, "mean_absolute_difference_as_percent_of_the_mean_size": 10.3, "mean_absolute_difference_in_changes_between_members_as_percent_of_their_mean_size": 2.2}, "PBEsol against r²SCAN": {"on_each_member's_sign": {"agree": 2, "disagree": 0}, "on_each_pair's_order": {"agree": 1, "disagree": 0}, "mean_difference": 0.0, "mean_absolute_difference_as_percent_of_the_mean_size": 0.5, "mean_absolute_difference_in_changes_between_members_as_percent_of_their_mean_size": 4.4}}}, {"quantity": "Cl 2p3/2 binding energy from the clean face's vacuum level, in eV", "methods_and_checks": ["Plane-wave PAW DFT in VASP 6.6.1, as the difference of total energies with and without a core hole, corrected on a surface for the hole's periodic images. Each functional takes the same structure, which r²SCAN+rVV10 in our DFT code relaxed, mostly from a learned potential's proposal. Each element's binding energies are tied to one measured line, so the functionals' agreement on their size shows little, and it's their changes between members that test them. The runs have a frozen core, and on our test molecules r²SCAN's 2p shifts of Al, Si, P and S were on average 6 to 7% larger than all-electron PySCF's, by up to 0.6 eV, and some metals' were off by as large a share or more. A small shift whose initial- and final-state parts nearly cancel can be off by a larger one. A member with unlike atoms of an element gives the sort that its note names. Unless the quantity names an element, that atom can be of another element from one member to the next, as the one that binds comes first. Outside metals each face has its own zero, its vacuum level, so a change of binding energy between faces includes that of their potentials, and spectra wouldn't show it as it stands. Members can differ in their site and coverage, and their own records have the known errors."], "members": [{"member": "bare monoclinic ZrO₂(-111)", "note": "2p3/2 of Cl in TiCl4, bonded to Ti, and to Zr of the surface; its sort is unchecked against measurements", "r²SCAN": 204.03, "HSE06": 204.11, "PBEsol": 204.05}, {"member": "hydroxylated monoclinic ZrO₂(-111), with 4.5 bridging OH per nm²", "note": "2p3/2 of Cl in TiCl4, bonded to Ti, and to Zr of the surface; its sort is unchecked against measurements", "r²SCAN": 203.34, "HSE06": 203.39, "PBEsol": 203.35}], "agreement": {"margin": 0.1, "all methods": {"on_each_member's_sign": {"agree": 2, "disagree": 0}, "on_each_pair's_order": {"agree": 1, "disagree": 0}}, "HSE06 against r²SCAN": {"on_each_member's_sign": {"agree": 2, "disagree": 0}, "on_each_pair's_order": {"agree": 1, "disagree": 0}, "mean_difference": 0.065, "mean_absolute_difference_as_percent_of_the_mean_size": 0.0, "mean_absolute_difference_in_changes_between_members_as_percent_of_their_mean_size": 4.3}, "PBEsol against r²SCAN": {"on_each_member's_sign": {"agree": 2, "disagree": 0}, "on_each_pair's_order": {"agree": 1, "disagree": 0}, "mean_difference": 0.015, "mean_absolute_difference_as_percent_of_the_mean_size": 0.0, "mean_absolute_difference_in_changes_between_members_as_percent_of_their_mean_size": 1.4}}}, {"quantity": "shift from free TiCl4's Cl bonded to Ti, in eV", "methods_and_checks": ["Plane-wave PAW DFT in VASP 6.6.1, as the difference of total energies with and without a core hole, corrected on a surface for the hole's periodic images. Each functional takes the same structure, which r²SCAN+rVV10 in our DFT code relaxed, mostly from a learned potential's proposal. Each element's binding energies are tied to one measured line, so the functionals' agreement on their size shows little, and it's their changes between members that test them. The runs have a frozen core, and on our test molecules r²SCAN's 2p shifts of Al, Si, P and S were on average 6 to 7% larger than all-electron PySCF's, by up to 0.6 eV, and some metals' were off by as large a share or more. A small shift whose initial- and final-state parts nearly cancel can be off by a larger one. A member with unlike atoms of an element gives the sort that its note names. Unless the quantity names an element, that atom can be of another element from one member to the next, as the one that binds comes first. Outside metals each face has its own zero, its vacuum level, so a change of binding energy between faces includes that of their potentials, and spectra wouldn't show it as it stands. Members can differ in their site and coverage, and their own records have the known errors."], "members": [{"member": "bare monoclinic ZrO₂(-111)", "note": "2p3/2 of Cl in TiCl4, bonded to Ti, and to Zr of the surface; counted from free TiCl4's Cl bonded to Ti; its sort is unchecked against measurements", "r²SCAN": -2.0, "HSE06": -1.95, "PBEsol": -1.98}, {"member": "hydroxylated monoclinic ZrO₂(-111), with 4.5 bridging OH per nm²", "note": "2p3/2 of Cl in TiCl4, bonded to Ti, and to Zr of the surface; counted from free TiCl4's Cl bonded to Ti; its sort is unchecked against measurements", "r²SCAN": -2.69, "HSE06": -2.68, "PBEsol": -2.68}], "agreement": {"margin": 0.1, "all methods": {"on_each_member's_sign": {"agree": 2, "disagree": 0}, "on_each_pair's_order": {"agree": 1, "disagree": 0}}, "HSE06 against r²SCAN": {"on_each_member's_sign": {"agree": 2, "disagree": 0}, "on_each_pair's_order": {"agree": 1, "disagree": 0}, "mean_difference": 0.03, "mean_absolute_difference_as_percent_of_the_mean_size": 1.3, "mean_absolute_difference_in_changes_between_members_as_percent_of_their_mean_size": 5.8}, "PBEsol against r²SCAN": {"on_each_member's_sign": {"agree": 2, "disagree": 0}, "on_each_pair's_order": {"agree": 1, "disagree": 0}, "mean_difference": 0.015, "mean_absolute_difference_as_percent_of_the_mean_size": 0.6, "mean_absolute_difference_in_changes_between_members_as_percent_of_their_mean_size": 1.4}}}, {"quantity": "shift from the substrate's own line, of a surface atom that the species has changed, in eV", "methods_and_checks": ["Plane-wave PAW DFT in VASP 6.6.1, as the difference of total energies with and without a core hole, corrected on a surface for the hole's periodic images. Each functional takes the same structure, which r²SCAN+rVV10 in our DFT code relaxed, mostly from a learned potential's proposal. Each element's binding energies are tied to one measured line, so the functionals' agreement on their size shows little, and it's their changes between members that test them. The runs have a frozen core, and on our test molecules r²SCAN's 2p shifts of Al, Si, P and S were on average 6 to 7% larger than all-electron PySCF's, by up to 0.6 eV, and some metals' were off by as large a share or more. A small shift whose initial- and final-state parts nearly cancel can be off by a larger one. A member with unlike atoms of an element gives the sort that its note names. Unless the quantity names an element, that atom can be of another element from one member to the next, as the one that binds comes first. Outside metals each face has its own zero, its vacuum level, so a change of binding energy between faces includes that of their potentials, and spectra wouldn't show it as it stands. Members can differ in their site and coverage, and their own records have the known errors."], "members": [{"member": "bare monoclinic ZrO₂(-111)", "note": "3d5/2 of surface Zr bonded to 6 O, and to Cl of the species; its sort is unchecked against measurements", "r²SCAN": 0.08, "HSE06": 0.09, "PBEsol": 0.06}, {"member": "hydroxylated monoclinic ZrO₂(-111), with 4.5 bridging OH per nm²", "note": "3d5/2 of surface Zr bonded to 6 O, and to Cl of the species; its sort is unchecked against measurements", "r²SCAN": 0.15, "HSE06": 0.16, "PBEsol": 0.14}], "agreement": {"margin": 0.1, "all methods": {"on_each_member's_sign": {"agree": 1, "disagree": 0, "too_close_to_tell": 1}, "on_each_pair's_order": {"agree": 0, "disagree": 0, "too_close_to_tell": 1}}, "HSE06 against r²SCAN": {"on_each_member's_sign": {"agree": 1, "disagree": 0, "too_close_to_tell": 1}, "on_each_pair's_order": {"agree": 0, "disagree": 0, "too_close_to_tell": 1}, "mean_difference": 0.01, "mean_absolute_difference_as_percent_of_the_mean_size": 8.7, "mean_absolute_difference_in_changes_between_members_as_percent_of_their_mean_size": null}, "PBEsol against r²SCAN": {"on_each_member's_sign": {"agree": 1, "disagree": 0, "too_close_to_tell": 1}, "on_each_pair's_order": {"agree": 0, "disagree": 0, "too_close_to_tell": 1}, "mean_difference": -0.015, "mean_absolute_difference_as_percent_of_the_mean_size": 13.0, "mean_absolute_difference_in_changes_between_members_as_percent_of_their_mean_size": null}}}]}